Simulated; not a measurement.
{"formula": "C8H24N4P4", "space_group": "I4_1/a", "property": "refractive index and optical absorption", "method": {"name": "r²SCAN+rVV10 by independent particles, moved to HSE06's gap, without excitons, local fields, phonons or spin–orbit coupling", "program": "dft", "known_error": "In our tests on three crystals of molecules or rare-gas atoms the refractive index was 6 to 9% too high, partly because their relaxed cells are denser than the measured ones."}, "notes": ["The onsets rest on HSE06's gap, which is too narrow in such crystals, and leave out excitons, which lower a real edge and so take back much of that error, or reverse it. In our two tests, that gap lay 0.3 and 0.4 eV above the measured edge of absorption.", "The remaining notes are on the crystal's structure and ground state.", "In a crystal of molecules, the gap in r²SCAN+rVV10 was typically 35 to 45% narrower than by G₀W₀ in our tests."], "structure": {"origin_choice": 2, "cell": {"a": 15.345, "c": 6.392}, "sites": [["C", "16f", 0.0887, 0.0431, 0.2718], ["C", "16f", 0.1173, 0.1019, 0.8561], ["H", "16f", 0.0542, 0.0534, 0.4191], ["H", "16f", 0.0679, 0.4819, 0.7998], ["H", "16f", 0.0971, 0.3575, 0.5106], ["H", "16f", 0.0868, 0.0418, 0.8013], ["H", "16f", 0.1591, 0.437, 0.3725], ["H", "16f", 0.1585, 0.0404, 0.305], ["P", "16f", 0.0662, 0.1332, 0.0993], ["N", "16f", 0.0352, 0.3628, 0.0444]], "relaxed_in": "r²SCAN+rVV10", "starting_structure": "a measured one from the Crystallography Open Database"}, "values": {"refractive_index_at_long_wavelengths": 1.63, "electronic_permittivity": 2.64, "refractive_index_at_589_nm": 1.64, "refractive_index_at_589_nm_by_polarisation": {"across c": 1.65, "along c": 1.62}, "birefringence_at_long_wavelengths": 0.029, "birefringence_at_589_nm": 0.031, "abbe_number": 53, "onset_of_direct_absorption_at_1_per_μm_eV": 6.06, "onset_above_band_gap_eV": 0.56, "onset_of_direct_absorption_at_10_per_μm_eV": 7.09, "direct_absorption_at_589_nm_per_μm": 0, "efficiency_of_an_ideal_solar_cell_0.5_μm_thick_by_direct_absorption_percent": 0.0}, "ground_state": {"method": "r²SCAN+rVV10", "program": "dft", "energy_above_hull_meV_per_atom": 15, "magnetic_order": "none"}, "notes_on_the_results": {"notes": ["Every transition is moved up by 0.98 eV, which makes the least direct gap 5.50 eV, as in HSE06. That is also its band gap.", "The transition across r²SCAN+rVV10's least direct gap, at Γ, is forbidden or nearly so: its Kane energy 2|p|²/m is under 0.01 eV. The first transition at that point whose mean Kane energy is 1 eV or more lies 0.59 eV higher.", "Direct absorption that is under 1 per μm, but can still matter in a thick piece, begins at the least direct gap of 5.50 eV.", "The polarisations' onsets lie close together: their spread, from where one reaches 1 per μm to where all do, is 0.04 eV."]}, "run_times": {"this_property": ["HSE06 single point with band energies (80 atoms, 3×3×3 k-mesh, bands at 4 k-points): 34 s on 32 vCPUs (AMD EPYC).", "r²SCAN+rVV10 single point with independent-particle optics (80 atoms, 24 k-points, 283 bands, k·p interpolation between the k-points): 54 s on 16 vCPUs (AMD EPYC).", "r²SCAN+rVV10 single point with independent-particle optics (80 atoms, 24 k-points, 1 k-point for the optics, 127 empty bands): 31 s on 16 vCPUs (AMD EPYC).", "Together these used 41 vCPU-minutes."]}}